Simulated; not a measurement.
{"formula": "BaSrBiAt", "space_group": "R3m", "property": "refractive index and optical absorption", "method": {"name": "r²SCAN+rVV10 by independent particles, moved to HSE06's gap, without excitons, local fields, phonons or spin–orbit coupling", "program": "dft", "known_error": "In our tests on 54 crystals with direct gaps over 1.2 eV, it missed the refractive index measured below the gap by 3% on average, while Abbe numbers were about a quarter too high, and absorption near the edge was often only half the measured."}, "notes": ["If p, d or f levels of Bi and At form a band edge, spin–orbit coupling mixes them, which can shrink the spread between polarisations.", "The onsets share the error of HSE06's gap. In our tests on 56 compounds of Tl, Pb or Bi, HSE06 without spin–orbit coupling missed the measured gap by 0.5 eV on average, and was usually too wide.", "The remaining notes are on the crystal's structure and ground state.", "Nearly all the compounds of At from which the hull is built are copies of like elements' compounds, so a missing competing phase is likelier than usual.", "Spin–orbit coupling, left out unless a result names it, is strong in At. In our r²SCAN tests it raised four astatides' formation energies by 0.2 eV per At atom, lowered KAtF₄'s by as much, and narrowed the astatides' gaps by up to 0.9 eV.", "The ground state's two gaps alone don't show whether spin–orbit coupling has inverted the bands.", "Without spin–orbit coupling, the gap in r²SCAN+rVV10 of a compound of Pb, Bi or Po can be far wider than the real one, as it is in PbTe and Bi₂Te₃.", "With spin–orbit coupling a gap in r²SCAN+rVV10 is usually too narrow, unless the bands are inverted, so it needn't be nearer the real one than the gap without."], "caution": "Some of these results are doubtful; see the notes after them.", "values": {"refractive_index_at_long_wavelengths": 2.67, "electronic_permittivity": 7.12, "refractive_index_at_589_nm": 3.14, "refractive_index_at_589_nm_by_polarisation": {"across c": 3.13, "along c": 3.19}, "birefringence_at_long_wavelengths": 0.036, "birefringence_at_589_nm": 0.066, "abbe_number": null, "onset_of_direct_absorption_at_1_per_μm_eV": 1.49, "onset_above_band_gap_eV": 0.09, "onset_of_direct_absorption_at_10_per_μm_eV": 1.89, "direct_absorption_at_589_nm_per_μm": 15, "efficiency_of_an_ideal_solar_cell_0.5_μm_thick_by_direct_absorption_percent": 30.4}, "structure": {"cell": {"a": 5.023, "c": 24.458}, "sites": [["Ba", "3a", 0, 0, 0], ["Sr", "3a", 0, 0, 0.4756], ["Bi", "3a", 0, 0, 0.7423], ["At", "3a", 0, 0, 0.2344]], "relaxed_in": "r²SCAN+rVV10", "starting_structure": "a guess, made by putting other elements into another crystal's structure, with its cell estimated from like compounds, by learned potentials and a fit to DFT's volumes"}, "ground_state": {"method": "r²SCAN+rVV10", "program": "dft", "energy_above_hull_meV_per_atom": 7, "magnetic_order": "none"}, "notes_on_the_results": {"notes": ["Every transition is moved up by 0.14 eV, which makes the least direct gap 1.40 eV, as in HSE06. That is also its band gap.", "The transition across r²SCAN+rVV10's least direct gap, at Γ, is allowed: its Kane energy 2|p|²/m is 3.10 eV, as a mean over polarisations (4.7 across c and 0.00 along c). That is summed over the 2 transitions within about 0.03 eV of the lowest.", "Some polarisation reaches 1 per μm at 1.45 eV, and at 1.73 eV all of them do, a spread of 0.28 eV. By axis, it is first reached at 1.45 eV across c and 1.73 eV along c.", "Up to 8 eV, the mean ε₂, smoothed by 0.1 eV, has 5 peaks, of which the lowest in energy and the most prominent are 8.5 at 3.2 eV, 6.9 at 4.0 eV, 7.1 at 5.3 eV and 4.4 at 7.2 eV.", "Light of 589 nm lies above the direct gap, so the index there is the real part of a complex one, which we haven't tested and which can change fast with the wavelength. The mean index doesn't rise from 656 nm to 486, where it is 3.19 and 2.92, so it has no Abbe number.", "Sunlight (AM1.5G) offers 32.9 mA/cm² above the band gap of 1.40 eV, of which a film 500 nm thick on a mirror, with no reflection at its front, absorbs 30.0. With only the radiative loss of a perfect absorber with that gap, a film's efficiency would be 30.4%.", "Spin–orbit coupling, which is left out, narrows the least direct gap by 0.55 eV, and may move the onsets by as much. A solar cell's efficiency could be far from this one.", "Spin–orbit coupling may invert these bands, which would make this spectrum's edge false."]}, "run_times": {"this_property": ["HSE06 single point with band energies (4 atoms, 108 k-points, bands at 2 k-points): 55 s on 16 vCPUs (Intel Xeon).", "r²SCAN+rVV10 single point with independent-particle optics, 2 runs (4 atoms, 108 k-points): 39 s (1 k-point for the optics, 19 empty bands) and 8.5 min (40 empty bands, k·p interpolation between the k-points) on 4 vCPUs (Intel Xeon).", "Together these used 51 vCPU-minutes."]}}